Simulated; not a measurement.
{"formula": "In3(PO4)2", "space_group": "I-43d", "property": "point defect", "of": {"defect": "interstitial H"}, "method": {"name": "HSE06 supercell at one k-point, with the atoms held where r²SCAN left them after a search in PBEsol, and corrected for its size", "program": "VASP 6.6.1, with our DFT code for the band gap and the permittivities, and pydefect 0.10.1 for the correction", "known_error": "Hydrogen's levels were 0.09 eV from measured ones on average in eight semiconductors, though in wide gaps it came out deep where a shallow state is also seen."}, "notes": ["Only its likeliest places were calculated, so a lower one may have been missed. Only the nearest neighbours are listed, so longer bonds may be left out.", "The remaining notes are on the crystal's structure and ground state.", "The gap in r²SCAN is typically 20 to 30% too narrow, by our tests."], "caution": "Some of these results are doubtful; see the notes after them.", "values": {"host_band_gap_eV": 4.48, "stable_charges": [1, -1], "transition_levels": [{"charges": "+1/-1", "above_valence_band_eV": 3.48, "below_conduction_band_eV": 1.01}]}, "structure": {"cell": {"a": 11.165}, "sites": [["In", "24d", 0.2558, 0, 0.25], ["P", "16c", 0.0452, 0.0452, 0.0452], ["O", "16c", 0.214, 0.214, 0.214], ["O", "48e", 0.0376, 0.3812, 0.1263]], "relaxed_in": "r²SCAN", "starting_structure": "a measured one from the Crystallography Open Database"}, "ground_state": {"method": "r²SCAN", "program": "our DFT code", "energy_above_hull_meV_per_atom": 0, "magnetic_order": "none"}, "notes_on_the_results": {"notes": ["Charges from +1 to −1 were calculated, in a supercell of 52 atoms whose images lie 9.7 Å apart. There, at one mean-value k-point, away from Γ, VASP relaxed 15 defect structures with PBEsol, and then, with r²SCAN, the best at each charge that the defect held. A relaxation stops, often at its first step in the second functional, once it is predicted to gain under 4 meV more in the first or 8 meV in the second, and that gain is counted. One that runs out of steps may have up to 50 meV left. The size correction (after Kumagai and Oba) uses a static permittivity of 24.", "VASP then ran HSE06 on four of the defect's structures and on the perfect cell, with the atoms held. Those are the states that were stable in r²SCAN or might become so, and the hybrid hasn't tested any other charge. The valence-band top is the perfect cell's highest level, moved by r²SCAN's step from its k-point to the true top, and the gap of 4.5 eV is HSE06's by our DFT code.", "As the Fermi level rises through the gap, the defect's charge goes from +1 to −1. (+1/−1) lies 3.48 eV above the valence-band top and 1.01 eV below the conduction-band bottom. It takes more than one electron at once (negative U), and there the charge 0 lies 0.50 eV higher.", "Counting from the valence-band top, the study from r²SCAN's energies, in the same gap, has (+1/−1) at 3.38 eV.", "At a charge of +1, it has 1 O at 0.98 Å. At a charge of −1, it has 1 P at 1.46 Å.", "At a charge of +1 and −1 at least one starting structure didn't settle, or rearranged the whole cell, and is left out.", "HSE06 often makes so wide a gap too narrow, by a few tenths of an eV or, in the widest, by over 2 eV, so levels may lie further from one edge or both than is given, and one just inside the true gap may be missed."]}, "run_times": {"this_property": ["Our DFT code, r²SCAN single point (52 atoms, 3×3×3 k-mesh): 27 s on 4 vCPUs (AMD EPYC).", "Our DFT code, HSE06 single point with band energies (52 atoms, 2×2×2 k-mesh, bands at 1 k-point): 2.1 min on 16 vCPUs (AMD EPYC).", "Our DFT code, r²SCAN single point with band energies (52 atoms, 3×3×3 k-mesh, bands at 4 k-points): 16 s on 16 vCPUs (AMD EPYC).", "Our DFT code, r²SCAN DFPT Γ-point phonons, permittivity and Born charges with their ground state (52 atoms, 3×3×3 k-mesh, further k-points of its own for the field's response): 2.8 min on 16 vCPUs (AMD EPYC).", "pydefect, finite-size charge corrections, 28 runs: 2 to 3 s each on 4 vCPUs (AMD EPYC), summing to 57 s.", "Its runs, timed or not, include those on the perfect crystal, and the semilocal search for the defect's structures."]}}